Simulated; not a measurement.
{"formula": "Sc3Am(BO3)4", "space_group": "C2", "property": "refractive index and optical absorption", "method": {"name": "r²SCAN by independent particles, moved to HSE06's gap, without excitons, local fields, phonons or spin–orbit coupling", "program": "dft", "known_error": "We have no test on magnets, and in our tests on 54 other crystals with direct gaps over 1.2 eV, it missed the refractive index measured below the gap by 3% on average."}, "notes": ["Spin–orbit coupling, which is left out, splits a partly filled f shell, and may change the gap and this spectrum markedly.", "The onsets share the error of HSE06's gap. We have no test on such magnets, and in our tests on four magnetic dioxides of actinides HSE06 missed the measured gap by 0.3 eV on average.", "The remaining notes are on the crystal's structure and ground state.", "Nearly all the compounds of Am from which the hull is built are copies of like elements' compounds, so a missing competing phase is likelier than usual.", "A partly filled 5f shell has several states in r²SCAN, and a calculation can end in one that is up to 0.1 eV per atom above the lowest, with another gap and another ranking of the magnetic orders. An order of the 5f electrons can distort a crystal far more here than it really does: in our tests it strained a cubic one by 3.5%. In our tests against measurement, r²SCAN bound trivalent americium too weakly, by about 0.8 eV for each Am atom, and tetravalent by 0.4. So it can make americium divalent where it really isn't.", "The ground state's moments on americium are the spins alone, without the orbital moments that spin–orbit coupling brings. In trivalent americium, the usual kind, the orbital moment cancels the spin, so americium may really have no moment.", "r²SCAN puts the filled 5f levels of americium too high and the empty ones too low, so the real gap may be much wider than r²SCAN's, as it was by 1.5 to 2 eV in our tests of three dioxides.", "With spin–orbit coupling a gap in r²SCAN is usually too narrow, so it needn't be nearer the real one than the gap without.", "r²SCAN can choose the wrong magnetic order, or give one to a crystal that really has none."], "caution": "Some of these results are doubtful; see the notes after them.", "structure": {"cell": {"a": 7.91, "b": 9.634, "c": 6.258, "beta": 113.24}, "sites": [["Sc", "2a", 0, 0, 0], ["Sc", "4c", 0.2213, 0.3274, 0.5334], ["Am", "2a", 0, 0.5819, 0], ["B", "2b", 0, 0.0487, 0.5], ["B", "2b", 0, 0.6007, 0.5], ["B", "4c", 0.225, 0.2787, 0.0499], ["O", "2b", 0, 0.1916, 0.5], ["O", "2b", 0, 0.4585, 0.5], ["O", "4c", 0.0694, 0.9782, 0.3611], ["O", "4c", 0.0912, 0.6679, 0.3852], ["O", "4c", 0.1719, 0.3647, 0.1862], ["O", "4c", 0.1926, 0.8309, 0.0913], ["O", "4c", 0.213, 0.1359, 0.0518]], "relaxed_in": "r²SCAN", "starting_structure": "a guess, made by putting other elements into another crystal's structure, with its cell estimated from like compounds, by learned potentials and a fit to DFT's volumes"}, "values": {"refractive_index_at_long_wavelengths": 1.77, "electronic_permittivity": 3.14, "refractive_index_at_589_nm": 1.79, "refractive_index_at_589_nm_by_polarisation": {"at 56° from a": 1.75, "along b": 1.81, "at 33° from c": 1.81}, "birefringence_at_long_wavelengths": 0.062, "birefringence_at_589_nm": 0.065, "abbe_number": 56, "onset_of_direct_absorption_at_1_per_μm_eV": 3.6, "onset_above_band_gap_eV": 0.04, "onset_of_direct_absorption_at_10_per_μm_eV": 7.67, "direct_absorption_at_589_nm_per_μm": 0, "efficiency_of_an_ideal_solar_cell_0.5_μm_thick_by_direct_absorption_percent": 0.5}, "ground_state": {"method": "r²SCAN", "program": "dft", "energy_above_hull_meV_per_atom": 6, "magnetic_order": "ferromagnetic", "kind_of_order_is_decided_in_this_method": false}, "notes_on_the_results": {"notes": ["Every transition is moved up by 2.70 eV, which makes the least direct gap 3.59 eV, as in HSE06. The band gap in HSE06 is 3.57 eV, and without phonons nothing is absorbed between the two.", "The transition across r²SCAN's least direct gap, at Γ, is forbidden or nearly so: its Kane energy 2|p|²/m is under 0.01 eV. No transition at that point up to 3.0 eV higher has a mean Kane energy of 1 eV.", "The polarisations' onsets lie close together: their spread, from where one reaches 1 per μm to where all do, is 0.08 eV.", "Up to 11 eV, the mean ε₂, smoothed by 0.1 eV, has peaks of 0.39 at 5.5 eV, 0.41 at 7.0 eV and 3.5 at 9.5 eV.", "The shift exceeds the gap that it corrects, so the strength of the absorption near the edge is uncertain. Where that absorption is strong, the index is uncertain too, even at long wavelengths. In a magnet one shift for all transitions is crude, and those within an ion's own shell, which colour many such crystals, are missing. With Am, spin–orbit coupling could lower the edge by anything from almost nothing to about 1.2 eV, and no value from this spectrum is corrected for that. If p, d or f levels of Am form a band edge, spin–orbit coupling mixes them, which can brighten a weak or forbidden transition, though not one that parity forbids. r²SCAN misplaces the f levels of Am, so the transitions from or to them are unreliable.", "The remaining notes are on the crystal's structure and ground state.", "The crystal's relaxation began in space group R32 with 20 atoms in the primitive cell, and didn't keep that symmetry.", "The magnetic order is undecided, since the lowest states are too close to rank with confidence."]}, "run_times": {"this_property": ["HSE06 single point with band energies, 2 runs (20 atoms, 45 k-points, bands at 7 k-points, spin-polarised): 3.0 to 5.2 min each on 16 vCPUs.", "PBEsol+U single point, 2 runs (20 atoms, 12 k-points, spin-polarised): 11 to 13 s each on 4 vCPUs (Intel Xeon).", "PBEsol+U search for the lowest filling of the orbitals (20 atoms, 12 k-points, spin-polarised, light settings): 29 s on 4 vCPUs (Intel Xeon).", "r²SCAN single point with independent-particle optics, 2 runs (20 atoms, 192 k-points, spin-polarised): 2.0 min (1 k-point for the optics, 52 empty bands) and 18 min (79 empty bands, k·p interpolation between the k-points) on 16 vCPUs (Intel Xeon).", "Together these used 7.5 vCPU-hours."]}}